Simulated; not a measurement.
{"material": "amorphous SiO₂/largely crystalline HfO₂ with an oxide layer of 50% C and 50% Sr", "family": "dipole layers between amorphous silica and largely crystalline hafnia", "design": {"dopant": "C", "codopant": "Sr", "share": 50}, "added_cations_1e14_per_cm2": {"C": 3.63, "Sr": 3.63}, "method": "Learned potentials made this structure. NEP89 quenched the two films, and PET-MAD relaxed them, and then, with every mass set to 25 u, melted the middle of the stack at 5000 K, held it at 3200 K for 4.5 ps, cooled it to 1400 K in 9 ps and then to 100 K, and relaxed it. r²SCAN at 500 eV (PAW, Γ point, dipole correction) then relaxed it for up to 12 steps, towards 0.12 eV/Å. Atoms tagged 0 stayed where the potentials put them, and those tagged 2 moved as one body. The undoped stacks' and crystalline oxides' values were calculated beforehand in the DFT code, with the same PAW files. A threshold shift is the vacuum step of a blank, which is the same stack with a layer of HfO₂, less this stack's. In trials with C alone, no chain of bonds joined the silica to the hafnia in 12 of 16 cells. The shift of such a cell is that of two separate faces with the oxide between them, and not of a bonded gate stack. About half of the carbon was free CO₂.", "check_against_measurements": "This method missed its check: for six elements, differences between mean shifts were 0.32 V off, where 0.25 was allowed and predicting no change gives 0.44. That supports a large change's direction, and not its size. The other quantities are unchecked. No measured shift was compared for C. Measured with Sr alone, in other stacks: the most negative of five caps of unknown dose (Kirsch et al., Applied Physics Letters, 2008), whose shifts were 0.25 to 0.6 V in size (Sivasubramani et al., VLSI Symposium 2007).", "limits": "There is no silicon channel, gate metal or fixed charge, and the layer was put at the interface by hand. The potentials have no explicit long-range electrostatics. PET-MAD's energies favour large dipoles more than r²SCAN's do, so it probably exaggerates differences between layers. The slab's free faces can set its gap. The melt's height is fixed by an assumed volume for each oxide, which the added thickness mostly repeats.", "note": "This is one small glass. Its step scatters from glass to glass by 0.6 to 1.2 V, depending on the layer, so only the mean of many is a prediction. A state's shares are as the DFT code divides it among the atoms, and another division would give other shares.", "zero_of_the_shifts": "The blank only adds HfO₂ to HfO₂, which should shift nothing, yet its vacuum step lies 0.26 ± 0.05 V from that of the stack with no layer, for an unknown cause. So the zero of these shifts is unsure by about that much, and those from the blank were mostly more negative than the measured ones.", "threshold_shift_of_all_cells_V": {"mean": -0.908, "standard_error": 0.102, "cells": 125, "mean_from_the_stack_with_no_layer": -0.639}, "r2SCAN": {"vacuum_step_hafnia_less_silica_eV": 0.215, "slab_gap_eV": 3.833, "highest_filled_state_shares": {"O": 0.95, "Si": 0.0, "Hf": 0.05, "C": 0.0, "Sr": 0.0}, "lowest_empty_state_shares": {"O": 0.66, "Si": 0.33, "Hf": 0.0, "C": 0.0, "Sr": 0.01}, "threshold_shift_V": -1.774, "largest_force_left_eV_per_angstrom": 0.437, "dopants": {"C": {"effective_coordination_number": 2.96, "oxygen_bond_angstrom": 1.291, "share_of_its_oxygens_on_Si": 0.0, "share_of_its_oxygens_on_Hf": 0.5}, "Sr": {"effective_coordination_number": 6.39, "oxygen_bond_angstrom": 2.659, "share_of_its_oxygens_on_Si": 0.09, "share_of_its_oxygens_on_Hf": 0.64}}, "Si_O_Si_bridges": 48, "oxygens_on_one_Si": 0, "O_O_bonds": 0}, "structure_from_the_learned_potentials": {"cell_angstrom": [10.5, 10.5, 30.0], "elements": "O O Si O O O O Si Si O O Si O O O Si O O Si Si Si O O Si O O O Si O O Si Si O O O O O Si Si O O O Si Si O O Si O O Si O O O O O O O O O Si O Si Si O O O O Si Si O O Si O Hf O Hf O Hf Hf O O Hf Hf O O O O Hf O O O O O O O Hf O Hf O Hf O Hf O O Hf O O Hf O O O Hf O Hf O O O O O Hf O O O Hf O O O O Hf Hf O Hf Hf Hf O O O Hf O O O O O Hf C O C O Sr O O O Sr O O O O O C C Sr O Sr O", "tags": "01110100010100111001001000001100110001001010111011101010000110101111011111221112112122221122211211111212211122222222111112111212122112122221122211111111111111111111", "positions_angstrom": [[2.293, 9.936, 7.336], [7.753, 0.506, 10.214], [5.106, 7.558, 12.18], [1.378, 6.118, 12.615], [10.026, 10.475, 7.541], [9.422, 6.909, 12.409], [7.614, 9.796, 6.232], [3.198, 8.731, 6.741], [0.568, 2.601, 8.809], [3.99, 1.322, 12.762], [9.346, 1.275, 5.444], [3.963, 0.008, 11.757], [1.461, 1.271, 8.816], [9.196, 4.045, 5.575], [2.966, 5.448, 10.813], [6.38, 6.064, 9.911], [6.647, 7.431, 12.783], [6.15, 9.936, 8.388], [1.002, 10.329, 8.235], [7.023, 3.784, 11.755], [3.392, 6.002, 7.617], [3.493, 7.612, 7.894], [7.661, 5.009, 12.616], [0.441, 7.893, 5.941], [5.853, 1.203, 6.426], [0.282, 7.858, 7.582], [1.754, 5.787, 7.684], [6.083, 5.442, 6.883], [7.762, 6.681, 10.505], [5.038, 0.313, 10.586], [0.398, 6.431, 8.393], [9.341, 2.633, 6.364], [6.441, 4.491, 10.387], [3.746, 2.97, 10.682], [2.081, 8.043, 5.669], [0.166, 2.857, 7.267], [4.703, 9.292, 6.259], [3.02, 4.161, 9.85], [6.062, 10.117, 6.771], [10.09, 9.16, 5.36], [1.153, 9.995, 19.044], [6.029, 2.026, 8.887], [2.894, 5.54, 12.416], [9.2, 10.286, 6.136], [0.782, 9.456, 9.569], [1.503, 3.744, 9.456], [0.872, 9.953, 11.098], [9.614, 5.577, 7.797], [10.148, 0.53, 11.421], [4.153, 2.879, 12.273], [9.717, 2.402, 9.672], [6.267, 6.156, 8.326], [4.056, 6.555, 12.952], [4.55, 5.86, 6.416], [2.39, 10.47, 11.37], [10.116, 6.56, 5.429], [7.469, 5.895, 6.11], [5.995, 3.833, 6.887], [8.076, 2.392, 7.344], [6.253, 0.558, 9.559], [4.484, 9.062, 12.336], [9.087, 5.544, 6.22], [8.95, 1.48, 10.758], [3.85, 4.76, 8.587], [0.745, 8.568, 11.92], [3.202, 4.027, 13.0], [5.231, 6.986, 10.646], [0.365, 7.017, 11.659], [6.465, 2.39, 7.369], [8.139, 2.598, 11.652], [0.378, 6.592, 10.04], [7.888, 6.549, 12.127], [9.253, 6.704, 16.378], [8.174, 0.888, 20.507], [4.677, 0.582, 22.631], [8.169, 1.844, 24.21], [2.955, 7.241, 20.621], [1.187, 6.138, 20.511], [2.909, 3.435, 19.262], [6.415, 2.995, 24.639], [7.492, 8.071, 16.547], [6.44, 8.706, 19.368], [9.915, 4.429, 23.107], [6.415, 1.993, 20.609], [4.676, 5.832, 22.625], [9.922, 0.553, 24.584], [1.166, 0.587, 22.626], [4.671, 7.091, 24.207], [1.165, 2.297, 19.14], [6.397, 4.696, 20.902], [9.925, 8.244, 24.637], [8.172, 8.56, 22.824], [4.674, 8.558, 22.818], [6.403, 9.956, 20.964], [8.118, 10.081, 18.968], [4.67, 1.844, 24.21], [4.94, 3.051, 15.679], [4.69, 6.102, 20.454], [9.883, 1.992, 20.791], [6.459, 3.492, 19.182], [6.563, 3.76, 17.032], [1.167, 1.844, 24.208], [4.804, 7.519, 18.819], [1.166, 3.311, 22.817], [1.168, 7.095, 24.204], [2.942, 9.948, 20.919], [8.189, 4.758, 19.033], [9.931, 3.458, 19.318], [6.426, 0.553, 24.581], [4.669, 3.306, 22.815], [2.918, 5.802, 24.569], [9.922, 9.681, 23.11], [8.165, 5.837, 22.626], [2.918, 4.425, 23.104], [8.166, 3.31, 22.819], [1.161, 5.835, 22.624], [4.599, 2.26, 18.803], [2.951, 4.699, 20.919], [4.694, 4.791, 18.896], [9.932, 8.688, 19.261], [1.165, 4.815, 19.011], [2.919, 8.242, 24.635], [2.971, 1.99, 20.75], [4.665, 0.879, 20.465], [9.932, 4.708, 20.965], [6.42, 5.802, 24.583], [3.255, 6.931, 16.277], [6.419, 8.243, 24.64], [2.889, 8.739, 19.209], [6.425, 9.677, 23.112], [8.177, 0.586, 22.628], [1.167, 0.849, 20.543], [8.177, 6.113, 20.526], [6.418, 4.428, 23.109], [9.959, 7.232, 20.736], [9.917, 2.996, 24.637], [2.919, 0.552, 24.577], [8.171, 7.092, 24.211], [2.918, 2.993, 24.635], [6.387, 7.248, 20.806], [9.882, 9.949, 20.935], [1.171, 8.561, 22.813], [9.916, 5.803, 24.579], [2.922, 9.677, 23.11], [3.592, 8.177, 16.363], [2.824, 8.985, 17.069], [8.738, 7.822, 16.657], [1.055, 1.504, 16.375], [1.03, 5.902, 16.831], [1.143, 7.48, 18.853], [10.461, 3.325, 17.072], [4.675, 10.043, 18.93], [8.814, 0.821, 16.91], [8.265, 2.25, 18.863], [5.715, 3.216, 12.513], [4.647, 8.625, 15.85], [2.237, 3.288, 17.039], [8.138, 7.569, 19.089], [5.985, 2.802, 16.321], [1.092, 2.671, 16.828], [3.968, 0.838, 16.65], [9.56, 8.793, 17.101], [5.679, 6.223, 16.616], [6.488, 1.61, 16.382]]}, "structure_after_r2SCAN": {"cell_angstrom": [10.5, 10.5, 30.0], "elements": "O O Si O O O O Si Si O O Si O O O Si O O Si Si Si O O Si O O O Si O O Si Si O O O O O Si Si O O O Si Si O O Si O O Si O O O O O O O O O Si O Si Si O O O O Si Si O O Si O Hf O Hf O Hf Hf O O Hf Hf O O O O Hf O O O O O O O Hf O Hf O Hf O Hf O O Hf O O Hf O O O Hf O Hf O O O O O Hf O O O Hf O O O O Hf Hf O Hf Hf Hf O O O Hf O O O O O Hf C O C O Sr O O O Sr O O O O O C C Sr O Sr O", "tags": "01110100010100111001001000001100110001001010111011101010000110101111011111221112112122221122211211111212211122222222111112111212122112122221122211111111111111111111", "positions_angstrom": [[2.293, 9.936, 7.336], [7.747, 0.513, 10.208], [5.091, 7.557, 12.133], [1.354, 6.142, 12.598], [10.026, 10.475, 7.541], [9.411, 6.884, 12.435], [7.614, 9.796, 6.232], [3.198, 8.731, 6.741], [0.568, 2.601, 8.809], [3.923, 1.281, 12.772], [9.346, 1.275, 5.444], [3.935, 0.01, 11.715], [1.461, 1.271, 8.816], [9.196, 4.045, 5.575], [2.925, 5.471, 10.781], [6.403, 6.058, 9.908], [6.618, 7.452, 12.759], [6.15, 9.936, 8.388], [1.002, 10.329, 8.235], [7.016, 3.774, 11.721], [3.392, 6.002, 7.617], [3.493, 7.612, 7.894], [7.61, 5.003, 12.605], [0.441, 7.893, 5.941], [5.853, 1.203, 6.426], [0.282, 7.858, 7.582], [1.754, 5.787, 7.684], [6.083, 5.442, 6.883], [7.769, 6.684, 10.524], [5.031, 0.358, 10.58], [0.398, 6.431, 8.393], [9.341, 2.633, 6.364], [6.484, 4.477, 10.336], [3.721, 2.977, 10.735], [2.081, 8.043, 5.669], [0.166, 2.857, 7.267], [4.703, 9.292, 6.259], [3.024, 4.152, 9.864], [6.062, 10.117, 6.771], [10.09, 9.16, 5.36], [0.831, 10.059, 18.021], [6.029, 2.026, 8.887], [2.861, 5.544, 12.388], [9.2, 10.286, 6.136], [0.759, 9.453, 9.558], [1.506, 3.742, 9.444], [0.847, 9.955, 11.086], [9.614, 5.577, 7.797], [10.128, 0.531, 11.416], [4.121, 2.875, 12.362], [9.712, 2.398, 9.662], [6.267, 6.156, 8.326], [4.093, 6.493, 12.886], [4.55, 5.86, 6.416], [2.368, 10.46, 11.321], [10.116, 6.56, 5.429], [7.469, 5.895, 6.11], [5.995, 3.833, 6.887], [8.076, 2.392, 7.344], [6.247, 0.564, 9.558], [4.442, 9.039, 12.202], [9.087, 5.544, 6.22], [8.945, 1.485, 10.752], [3.85, 4.76, 8.587], [0.693, 8.576, 11.904], [3.11, 4.042, 12.956], [5.236, 6.968, 10.607], [0.332, 7.021, 11.648], [6.465, 2.39, 7.369], [8.156, 2.602, 11.657], [0.345, 6.596, 10.034], [7.866, 6.548, 12.157], [8.194, 6.793, 15.295], [7.864, 0.933, 19.493], [4.374, 0.635, 21.604], [7.866, 1.897, 23.183], [2.632, 7.294, 19.6], [0.873, 6.178, 19.487], [2.598, 3.484, 18.214], [6.112, 3.048, 23.612], [6.834, 8.422, 15.978], [6.151, 8.736, 18.234], [9.612, 4.483, 22.081], [6.108, 2.048, 19.6], [4.373, 5.885, 21.599], [9.619, 0.606, 23.558], [0.862, 0.64, 21.6], [4.368, 7.144, 23.18], [0.85, 2.353, 18.127], [6.096, 4.748, 19.883], [9.621, 8.298, 23.61], [7.869, 8.613, 21.797], [4.37, 8.612, 21.792], [6.108, 10.002, 19.881], [7.899, 10.135, 17.952], [4.366, 1.897, 23.183], [4.615, 3.073, 14.73], [4.373, 6.162, 19.423], [9.571, 2.047, 19.775], [6.161, 3.528, 18.187], [6.279, 3.757, 16.024], [0.863, 1.898, 23.182], [4.439, 7.569, 17.786], [0.862, 3.364, 21.791], [0.865, 7.148, 23.177], [2.641, 10.002, 19.888], [7.897, 4.81, 18.008], [9.626, 3.502, 18.306], [6.122, 0.607, 23.555], [4.365, 3.359, 21.788], [2.615, 5.855, 23.543], [9.618, 9.735, 22.084], [7.861, 5.89, 21.6], [2.614, 4.478, 22.078], [7.863, 3.364, 21.793], [0.857, 5.888, 21.597], [4.311, 2.31, 17.775], [2.629, 4.748, 19.872], [4.405, 4.849, 17.861], [9.616, 8.744, 18.314], [0.828, 4.887, 17.943], [2.616, 8.295, 23.609], [2.676, 2.041, 19.7], [4.368, 0.914, 19.428], [9.638, 4.758, 19.939], [6.116, 5.855, 23.556], [2.693, 6.89, 15.393], [6.116, 8.297, 23.614], [2.574, 8.781, 18.199], [6.121, 9.73, 22.086], [7.874, 0.64, 21.602], [0.865, 0.911, 19.525], [7.872, 6.154, 19.519], [6.114, 4.482, 22.083], [9.668, 7.292, 19.779], [9.613, 3.049, 23.61], [2.616, 0.606, 23.551], [7.867, 7.145, 23.184], [2.615, 3.047, 23.608], [6.07, 7.292, 19.704], [9.589, 10.008, 19.943], [0.868, 8.615, 21.786], [9.612, 5.856, 23.553], [2.619, 9.731, 22.084], [3.106, 8.12, 15.377], [2.426, 9.029, 16.049], [8.031, 7.949, 15.771], [0.67, 1.528, 15.314], [0.306, 6.139, 15.845], [0.79, 7.541, 17.843], [10.159, 3.382, 16.031], [4.338, 10.094, 17.866], [8.543, 0.889, 15.907], [7.952, 2.295, 17.844], [5.712, 3.168, 12.425], [4.173, 8.462, 14.795], [1.94, 3.224, 16.016], [7.893, 7.599, 18.122], [5.698, 2.808, 15.329], [0.767, 2.693, 15.783], [3.597, 0.875, 15.658], [9.097, 8.689, 16.047], [5.216, 6.195, 15.689], [6.195, 1.624, 15.325]]}, "run_times": ["melt and quench of 2 cells with the learned potential PET-MAD, 64 runs (164 atoms): 3,120 to 6,365 s each on 4 vCPUs (AMD EPYC, Intel Xeon).", "r²SCAN relaxation, 126 runs (164 atoms): 110 to 1,113 s each on 16 vCPUs (AMD EPYC, Intel Xeon).", "HSE06 single point, 4 runs (164 atoms): 417 to 576 s each on 16 vCPUs (AMD EPYC)."]}